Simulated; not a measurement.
{"formula": "CsNaPtBr6", "space_group": "P312", "property": "effective masses", "method": {"name": "r²SCAN+rVV10 without spin–orbit coupling or phonons, as the bare bands' conductivity masses, averaged over each edge's carriers at 300 K", "program": "The DFT code and BoltzTraP2 26.3.1"}, "notes": ["A carrier's mass is the harmonic mean over directions.", "The distance to the next band is the least at one k-point, among the states within 0.1 eV of the edge.", "Spin–orbit coupling on its heavy atoms can change the masses markedly.", "Coordinates of k are in the reciprocal axes of the conventional cell.", "The remaining notes are on the crystal's structure and ground state.", "In our tests on compounds of Rh, Ir, Pd, Pt or Au with oxygen or a halogen, the gap in r²SCAN+rVV10 was typically 30 to 50% narrower than HSE06's, which may itself be too wide.", "With spin–orbit coupling a gap in r²SCAN+rVV10 is usually too narrow, so it needn't be nearer the real one than the gap without."], "caution": "Some of these results are doubtful; see the notes after them.", "values": {"electron_mass_mₑ": 5.5, "electron_masses_by_direction_mₑ": {"in the ab plane": 6.0, "along c": 4.9}, "electron_density_of_states_mass_mₑ": 9.3, "effective_density_of_conduction_states_at_300_K_per_cm3": 7.1e+20, "conduction_bottom_at": "near k = (0.67, −0.33, 0.08)", "distance_to_the_next_conduction_band_eV": 0.03, "hole_mass_mₑ": 7.4, "hole_masses_by_direction_mₑ": {"in the ab plane": 6.8, "along c": 9.2}, "hole_density_of_states_mass_mₑ": 11, "effective_density_of_valence_states_at_300_K_per_cm3": 9.5e+20, "valence_top_at": "M", "distance_to_the_next_valence_band_eV": 0.0}, "structure": {"cell": {"a": 7.036, "c": 7.825}, "sites": [["Cs", "1a", 0, 0, 0], ["Na", "1d", "1/3", "2/3", 0.5], ["Pt", "1f", "2/3", "1/3", 0.5], ["Br", "6l", 0.3835, 0.0438, 0.6855]], "relaxed_in": "r²SCAN+rVV10", "starting_structure": "a calculated one from the Alexandria database"}, "ground_state": {"method": "r²SCAN+rVV10", "program": "dft", "energy_above_hull_meV_per_atom": 105, "magnetic_order": "none"}, "notes_on_the_results": {"notes": ["The valence band comes within 0.02 eV of its top at a point near k = (0.67, −0.33, 0.08) too."], "on_the_method": {"known_error": "We have no test on bands as narrow as its electrons' and holes', whose masses depend strongly on the functional, and whose real carriers often hop as small polarons."}}, "run_times": {"this_property": ["r²SCAN+rVV10 single point with band energies (9 atoms, 48 k-points, bands at 33 k-points): 26 s on 4 vCPUs (Intel Xeon).", "r²SCAN+rVV10 single point with band energies, 3 runs (9 atoms, 48 k-points): from 17 s to 35 s (both of those: bands at 320 k-points) on 16 vCPUs (Intel Xeon), summing to 74 s.", "BoltzTraP2, band interpolation and Boltzmann transport (9 atoms, 8 bands, 178 irreducible k-points): 4 s on 4 vCPUs (AMD EPYC).", "Together these used 22 vCPU-minutes."]}}